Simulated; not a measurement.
{"formula": "Y3Rh2In3", "space_group": "P-62m", "property": "relaxed structure and formation energy", "method": {"name": "r²SCAN", "program": "dft", "known_error": "On alloys and other crystals with few anions or none in our tests, it missed measured formation enthalpies by 0.05 eV per atom and volumes by 1.5% on average. Its competing phases and elements may have used any of our builds. Put on one zero, their energies agreed within 0.13 meV per atom in nine of ten, but about one magnetic run in fifty ended in another state."}, "notes": ["A learned potential took the relaxation's first steps, and DFT finished it. No distortion of lower symmetry was looked for, except any that an order of spins or orbitals brings, so the crystal may be unstable against one.", "The hull is built from a list of measured and predicted phases of these elements, in the same method. Most of those were relaxed by a learned potential and then loosely by DFT, which in a few left the potential's cell as it was.", "In our tests the cohesive energies of 22 transition metals missed by 0.4 eV per atom on average, and a compound carries its elements' errors in proportion.", "The states at the Fermi level are averaged over about 0.1 eV.", "The formation energy is relative to hcp Y (ferromagnetic in r²SCAN, unlike the real metal; the moments lower that metal by about 40 meV per Y atom), fcc Rh and tetragonal In.", "Our list of phases has no other structure of this formula, so none was compared."], "structure": {"cell": {"a": 7.527, "c": 3.714}, "sites": [["Y", "3f", 0.4194, 0, 0], ["Rh", "2d", "1/3", "2/3", 0.5], ["In", "3g", 0.7637, 0, 0.5]], "relaxed_in": "r²SCAN", "before_relaxation": {"source": "a calculated one from the Alexandria database", "space_group": "P-62m", "cell": {"a": 7.615, "c": 3.681}, "sites": [["Y", "3f", 0.4192, 0, 0], ["Rh", "2d", "1/3", "2/3", 0.5], ["In", "3g", 0.7649, 0, 0.5]]}}, "values": {"formation_energy_eV_per_atom": -0.765, "energy_above_hull_meV_per_atom": 42, "cohesive_energy_eV_per_atom": 4.57, "band_gap_eV": 0.0, "states_at_fermi_level_per_eV_per_atom": 0.55, "unenhanced_sommerfeld_coefficient_mJ_per_K2_per_mol_of_atoms": 1.3, "density_g_per_cm3": 7.45, "volume_Å3_per_atom": 22.77, "magnetic_order": "none", "dimensions_of_bonding": 3, "is_polar": false, "nearest_neighbours_Å": {"Y–Rh": 2.92, "Rh–In": 2.94}, "neighbours": {"Y": "4 Rh at 2.92 Å and 6 In (2 at 3.19 and 4 at 3.31 Å)", "Rh": "6 Y at 2.92 Å and 3 In at 2.94 Å", "In": "2 Rh at 2.94 Å, 4 In (2 at 3.08 and 2 at 3.71 Å) and 6 Y (2 at 3.19 and 4 at 3.31 Å)"}, "shortest_distances_of_other_pairs_Å": {"Y–Y": 3.71, "Rh–Rh": 3.71}, "lowest_mixture_of_other_formulas": [{"formula": "YRhIn", "space_group": "Pnma", "share_of_atoms": 0.375, "formation_energy_eV_per_atom": -0.839, "structure_is_by_analogy": true}, {"formula": "Y5Rh2In4", "space_group": "Pbam", "share_of_atoms": 0.344, "formation_energy_eV_per_atom": -0.787, "structure_is_by_analogy": true}, {"formula": "Y3Rh2In4", "space_group": "P-6", "share_of_atoms": 0.281, "formation_energy_eV_per_atom": -0.789, "structure_is_by_analogy": true}], "energy_above_that_mixture_meV_per_atom": 42}, "notes_on_the_results": {"notes": ["The relaxed crystal is itself among the listed phases, one from Alexandria.", "No lower state came from starting with parallel or opposed spins."]}, "run_times": {"relaxation_and_ground_state": ["The learned potential PET-MAD, first guess at the structure, which DFT may not use (8 atoms): 12 s on 4 vCPUs (AMD EPYC).", "r²SCAN single point, 10 runs: from 9 s (8 atoms, 250 k-points, light settings) to 29 s (16 atoms, 5×5×5 k-mesh, spin-polarised, light settings) on 4 vCPUs (AMD EPYC), summing to 3.0 min.", "r²SCAN single point, 2 runs (16 atoms, 180 k-points, spin-polarised, light settings): 25 to 28 s each on 16 vCPUs (AMD EPYC).", "r²SCAN relaxation (8 atoms, 250 k-points, 6 steps): 26 s on 4 vCPUs (AMD EPYC).", "r²SCAN relaxation (8 atoms, 637 k-points, 5 steps): 12 s on 16 vCPUs (AMD EPYC).", "r²SCAN single point with band energies (8 atoms, 297 k-points, bands at 132 k-points): 27 s on 4 vCPUs (AMD EPYC).", "Together these used 34 vCPU-minutes."]}}